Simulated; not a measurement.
{"formula": "As2SeS2", "space_group": "P2_1/c", "property": "point defect", "of": {"defect": "Ge on As's site", "site": ["As", "4e", 0.288, 0.673, 0.9832]}, "method": {"name": "HSE06 supercell at one k-point, with the atoms held where r²SCAN+rVV10 left them after a search in PBEsol, and corrected for its size", "program": "VASP 6.6.1, with our DFT code for the band gap and the permittivities, and pydefect 0.10.1 for the correction"}, "notes": ["Only the nearest neighbours are listed, so longer bonds may be left out.", "The remaining notes are on the crystal's structure and ground state.", "The gap in r²SCAN+rVV10 is typically 20 to 30% too narrow, by our tests."], "caution": "Some of these results are doubtful; see the notes after them.", "structure": {"cell": {"a": 4.483, "b": 9.459, "c": 11.922, "beta": 107.48}, "sites": [["As", "4e", 0.053, 0.1288, 0.2786], ["As", "4e", 0.288, 0.673, 0.9832], ["Se", "4e", 0.1803, 0.0825, 0.6633], ["S", "4e", 0.0603, 0.7044, 0.5987], ["S", "4e", 0.3688, 0.6313, 0.3831]], "relaxed_in": "r²SCAN+rVV10", "starting_structure": "a calculated one from the Materials Project"}, "values": {"host_band_gap_eV": 1.79, "stable_charges": [1, 0, -1], "transition_levels": [{"charges": "+1/0", "above_valence_band_eV": 0.44, "below_conduction_band_eV": 1.36}, {"charges": "0/-1", "above_valence_band_eV": 0.74, "below_conduction_band_eV": 1.06}]}, "ground_state": {"method": "r²SCAN+rVV10", "program": "our DFT code", "energy_above_hull_meV_per_atom": 20, "magnetic_order": "none"}, "notes_on_the_results": {"notes": ["Charges from +1 to −1 were calculated, in a supercell of 60 atoms whose images lie 9.5 Å apart. There, at one mean-value k-point, away from Γ, VASP relaxed ten defect structures with PBEsol, and then, with r²SCAN+rVV10, the best at each charge that the defect held. A relaxation stops, often at its first step in the second functional, once it is predicted to gain under 4 meV more in the first or 8 meV in the second, and that gain is counted. One that runs out of steps may have up to 50 meV left. The size correction (after Kumagai and Oba) uses a static permittivity of 7.8 to 15.4 by axis. Of two sites it is on the one that is lowest at a charge of −1, by 0.08 eV in PBEsol. Its other charges were started only there, and on another site its levels may differ.", "VASP then ran HSE06 on four of the defect's structures and on the perfect cell, with the atoms held. Those are the states that were stable in r²SCAN or might become so, and the hybrid hasn't tested any other charge. The valence-band top is the perfect cell's highest level, moved by r²SCAN's step from its k-point to the true top, and the gap of 1.8 eV is HSE06's by our DFT code.", "As the Fermi level rises through the gap, the defect's charge goes from +1 to 0, then −1. (+1/0) lies 0.44 eV above the valence-band top and 1.36 eV below the conduction-band bottom. (0/−1) lies 0.74 eV above the valence-band top and 1.06 eV below the conduction-band bottom.", "Counting from the valence-band top, the study from r²SCAN+rVV10's energies, in the same gap, has (+1/0) at 0.34 eV; (0/−1) at 0.73 eV.", "At a charge of −1, it has 2 S at 2.36 to 2.38 Å and 1 Se at 2.55 Å, where As had 2 S at 2.26 to 2.29 Å and 1 Se at 2.45 Å. At a charge of 0, with one unpaired electron and 69% of the atoms' spin on one Ge, one S and one Se, it has 2 S at 2.26 to 2.29 Å and 1 Se at 2.43 Å, where As had 2 S at 2.26 to 2.29 Å and 1 Se at 2.45 Å. At a charge of +1, it has 2 S at 2.20 to 2.26 Å and 2 Se at 2.37 to 2.54 Å, where As had 2 S at 2.26 to 2.29 Å and 1 Se at 2.45 Å, and lies 0.8 Å off the site, and one Se atom has moved 0.8 Å towards the defect's site.", "The remaining notes are on the crystal's structure and ground state.", "The crystal's relaxation moved far from the starting structure.", "The crystal lies 20 meV per atom above another structure of this formula, one from our own calculations in space group P2_1/c too but with its atoms arranged differently."], "on_the_method": {"known_error": "Twenty donors' levels were 0.13 eV from measured ones on average, but the eight deeper than 0.1 eV were 0.3 off and the worst 1.2."}}, "run_times": {"this_property": ["Our DFT code, r²SCAN single point (20 atoms, 20 k-points): 13 s on 4 vCPUs (AMD EPYC).", "Our DFT code, r²SCAN single point (20 atoms, 84 k-points): 14 s on 16 vCPUs (AMD EPYC).", "Our DFT code, r²SCAN single point with band energies, 2 runs (20 atoms, 20 k-points): 9 s (bands at 19 k-points) and 15 s (bands at 63 k-points) on 16 vCPUs (AMD EPYC).", "Our DFT code, HSE06 single point with band energies (20 atoms, 45 k-points, bands at 2 k-points): 3.9 min on 32 vCPUs (AMD EPYC).", "Our DFT code, r²SCAN single point with band energies (20 atoms, 48 k-points, bands at 4 k-points): 9 s on 16 vCPUs (AMD EPYC).", "Our DFT code, r²SCAN DFPT Γ-point phonons, permittivity and Born charges with their ground state (20 atoms, 48 k-points, further k-points of its own for the field's response): 2.5 min on 16 vCPUs (AMD EPYC).", "pydefect, finite-size charge corrections, 18 runs: 2 to 4 s each on 4 vCPUs, summing to 48 s.", "Its runs, timed or not, include those on the perfect crystal, and the semilocal search for the defect's structures."]}}